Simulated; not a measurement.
{"formula": "Mg2Pb", "space_group": "Fm-3m", "property": "an insulator's optical gap, which is its quasiparticle gap less the exciton's binding", "method": {"name": "G₀W₀ with the Wannier–Mott model, starting from the crystal as relaxed in r²SCAN", "program": "dft", "as_run": ["Optical gap by G₀W₀, with the Wannier–Mott model in place of the Bethe–Salpeter equation, in the DFT code, from r²SCAN's states on its structure from r²SCAN. Spin–orbit coupling, phonons and the ions' screening are left out."], "by_quantity": ["optical gap: G₀W₀ and the Wannier–Mott model, for the lowest exciton, which may be dark or indirect; estimated for the indirect exciton, with the direct one at 0.72 eV, and with the binding by the Wannier–Mott model"], "in_general": "The lowest singlet exciton's binding energy is taken off G₀W₀'s gap from r²SCAN, which copper can make 1 eV too low. Spin–orbit coupling, phonons and the ions' screening are left out. The result missed 45 measured optical gaps above 3 eV by 0.4 eV on average, against HSE06's 0.8. It was 0.3 eV too high in d⁰ and f⁰ oxides under 5 eV, probably partly because our basis is incomplete, and averaged 0.3 too low above 5 eV. The DFT code calculates the quasiparticle levels and solves the equation. Our own scripts extrapolate both in k-points and basis, subtract the binding from the gap, and use the Wannier–Mott formula for an exciton that is too wide.", "caveats": ["No parameter was fitted to measurement, but r²SCAN is G₀W₀'s usual start here because it came nearest to measured gaps in tests, which may have included this crystal."]}, "notes": ["Optical gap by G₀W₀, with the Wannier–Mott model in place of the Bethe–Salpeter equation, in the DFT code, from r²SCAN's states on its structure from r²SCAN. Spin–orbit coupling, phonons and the ions' screening are left out."], "caution": "Some of these results are doubtful; see the notes after them.", "values": {"optical_gap_by_G₀W₀_and_the_Wannier–Mott_model_in_eV": "0.42 (estimated for the indirect exciton, with the direct one at 0.72 eV, and with the binding by the Wannier–Mott model)", "energy_of_the_lowest_direct_exciton_by_G₀W₀_and_the_Wannier–Mott_model_in_eV": 0.72, "excess_of_the_least_direct_gap_over_the_band_gap_by_G₀W₀_before_the_exciton_in_eV": 0.3, "binding_energy_of_the_exciton_that_the_optical_gap_counts_in_eV": "0.0 (by the Wannier–Mott model)", "band_gap_by_G₀W₀_before_the_exciton_in_eV": 0.42, "is_found_to_have_a_dark_or_weak_lowest_exciton_with_no_bright_line_within_0.4_eV_(counted_as_no_if_its_brightness_isn't_calculated)": false}, "structure": {"cell": {"a": 6.828}, "sites": [["Mg", "8c", 0.25, 0.25, 0.25], ["Pb", "4a", 0, 0, 0]], "relaxed_in": "r²SCAN", "starting_structure": "a measured one from the Crystallography Open Database"}, "notes_on_the_results": {"notes": ["Band gap by G₀W₀: 0.42 eV, indirect, from Γ to X. The least direct gap is 0.72 eV, at Γ.", "The bands' curvature at r²SCAN's least direct gap suggests an exciton with a radius of 372 Å, too wide for the equation's k-meshes, so the equation wasn't tried. The Wannier–Mott model stands in, with r²SCAN's masses and an electronic permittivity of 18.81 by perturbation theory. It gives a binding energy of 0.00 eV. The exciton's brightness isn't calculated.", "Optical gap: 0.42 eV, with a numerical error of about 0.05 eV. That is an estimate of the indirect exciton's energy. Only the direct exciton is calculated, which lies at 0.72 eV, and the indirect one is taken to be bound as strongly. Light makes an indirect exciton only with a phonon, so absorption begins weakly.", "In r²SCAN the edge states lie only 0.27 eV apart, which screens too strongly, so one step of GW from it is unreliable.", "Spin–orbit coupling on Pb can narrow the gap by tenths of an eV or more where its p or d states form a band edge, above all a degenerate one. It leaves r²SCAN with little or no gap, so its effect isn't estimated."], "on_the_method": {"caveats": ["The bands' curvature at r²SCAN's least direct gap suggests an exciton with a radius of 372 Å, too wide for the equation's k-meshes, so the equation wasn't tried. The Wannier–Mott model stands in, with r²SCAN's masses and an electronic permittivity of 18.81 by perturbation theory. It gives a binding energy of 0.00 eV.", "Optical gap: 0.42 eV, with a numerical error of about 0.05 eV. That is an estimate of the indirect exciton's energy."], "uncertainty_of_the_calculation": {"optical gap": "0.05 eV"}}}, "run_times": {"this_calculation": ["G₀W₀@r²SCAN quasiparticle energies with their ground state, 6 runs (3 atoms): from 7 s (2×2×2 k-mesh, 198 bands, 100 eV screening cutoff) to 3.2 min (2×2×2 k-mesh, 1,467 bands, 400 eV screening cutoff) on 4 vCPUs (Intel Xeon), summing to 7.2 min.", "r²SCAN single point with band energies, 2 runs (3 atoms): 7 s (7×7×7 k-mesh, bands at 9 k-points) and 8 s (8×8×8 k-mesh, bands at 53 k-points) on 4 vCPUs (Intel Xeon).", "r²SCAN DFPT permittivity and Born charges with their ground state (3 atoms, 1,024 k-points, 4,056-point non-uniform k-mesh for the field's response in a reduced basis): 2.7 min on 16 vCPUs (Intel Xeon).", "r²SCAN+SOC single point with band energies (3 atoms, 6×6×6 k-mesh, with a search for the band edges over many further k-points): 32 s on 4 vCPUs (Intel Xeon).", "Together these used 75 vCPU-minutes."]}}